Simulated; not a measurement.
{"formula": "Tl3NpSb2Se6", "space_group": "C2/m", "property": "Mössbauer parameters", "of": {"nucleus": "121Sb"}, "method": {"name": "r²SCAN+rVV10", "program": "dft", "known_error": "In our tests its isomer shifts missed 16 measured ones by 0.5 mm/s on average, and its quadrupole couplings missed 83 measured ones of various elements, three of them Sb's, by 10% in the median."}, "notes": ["The parameters are for atoms at rest. Velocities are for the γ ray of 37.13 keV. The coupling is eQVzz, for the ground level's tabulated quadrupole moment Q of −543 mb (Stone, IAEA, INDC(NDS)-0833, 2021).", "The hyperfine field rests on the calculated magnetic order, leaves out its orbital and dipolar parts, and isn't given as a value. At Sb in Pd₂MnSb it was 15% too large (Phys. Rev. C 13, OSTI 7362589).", "The isomer shift is against InSb, from the density at the nucleus by a straight line that is fitted to the measured shifts of 16 sites. In our tests that line put InSb itself at +0.47 mm/s, and not at zero. How well it ranks similar crystals hasn't been tested.", "Spin–orbit coupling is left out, which can move the gradients at and beside Tl, Np and Sb. In our tests it moved some heavy elements' by next to nothing, and Bi's in Bi₂Se₃ by over half.", "The gradients are those of the magnetic state, whose order, uneven filling of the orbitals or slight distortion can give a site a gradient or an asymmetry that the structure's symmetry forbids.", "A range runs over a site's atoms, which the magnetic state makes differ.", "The remaining notes are on the crystal's structure and ground state.", "A partly filled 5f shell has several states in r²SCAN, and a calculation can end in one that is up to 0.1 eV per atom above the lowest, with another gap and another ranking of the magnetic orders.", "The ground state's moments on neptunium are the spins alone, without the orbital moments that spin–orbit coupling brings. The real moments on neptunium, and their order, may be quite different, or they may vanish.", "r²SCAN puts the filled 5f levels of neptunium too high and the empty ones too low, so the real gap may be much wider than r²SCAN's.", "The ground state's band edges weren't searched for again with spin–orbit coupling, so its gap with that may be too wide. The ground state's two gaps alone don't show whether spin–orbit coupling has inverted the bands.", "With spin–orbit coupling a gap in r²SCAN+rVV10 is usually too narrow, unless the bands are inverted, so it needn't be nearer the real one than the gap without.", "r²SCAN+rVV10 can choose the wrong magnetic order, or give one to a crystal that really has none."], "values": {"sites": {"Sb": {"isomer_shift_mm_per_s": -7.85, "quadrupole_coupling_mm_per_s": 1.24, "Vzz_1e21_V_per_m2": -2.82, "asymmetry": {"from": 0.2, "to": 0.21}, "contact_hyperfine_field_T": null}}}, "structure": {"cell": {"a": 7.266, "b": 12.569, "c": 7.974, "beta": 107.67}, "sites": [["Tl", "2a", 0, 0, 0], ["Tl", "4g", 0, 0.3362, 0], ["Np", "2d", 0, 0.5, 0.5], ["Sb", "4h", 0, 0.1663, 0.5], ["Se", "4i", 0.2312, 0, 0.7092], ["Se", "8j", 0.2404, 0.3311, 0.7131]], "relaxed_in": "r²SCAN+rVV10", "starting_structure": "a calculated one from the Alexandria database"}, "ground_state": {"method": "r²SCAN+rVV10", "program": "dft", "energy_above_hull_meV_per_atom": 8, "magnetic_order": "antiferromagnetic"}, "notes_on_the_results": {"notes": ["At Sb the calculation gives a contact hyperfine field of size 1.5 T.", "By Löwdin's projections, Sb's valence shell holds 1.94 s and 2.39 p electrons, of which the p orbital along the axis of Vzz holds 0.81 electrons, and the two across it 0.79 each on average. These counts move charge from anions to cations, so they compare only between sites with like neighbours, and to about 0.03 electron. In our tests an imbalance of under 0.2 electron followed the gradient poorly. In a few test crystals an s electron was worth about −19 mm/s of shift, and a p electron +1."]}, "run_times": {"this_property": ["r²SCAN+rVV10 single point with electric field gradients (24 atoms, 60 k-points, spin-polarised): 5.3 min on 16 vCPUs (Intel Xeon).", "r²SCAN+rVV10 single point (24 atoms, 60 k-points, spin-polarised): 4.1 min on 16 vCPUs (AMD EPYC).", "Together these used 2.5 vCPU-hours."]}}